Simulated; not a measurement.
{"material": "amorphous C₅₂Si₂₄H₁₉O₅ at 2.405 g/cm³", "nominal_atomic_percent": {"C": 52.0, "H": 19.0, "O": 5.0, "Si": 24.0}, "how_its_cells_were_made": "Learned potentials (NEPs) cooled 6 melts of about 116 atoms (starting temperature 3800 to 4000 K) at 8.3 to 33 K/ps, at the stated density. Of several coolings of each, the amorphous one of lowest energy was annealed by the learned potential PET-MAD. The amorphous ones were 3 from NEP89 and 3 from the NEP fitted to PBEsol. VASP, in r²SCAN+rVV10 without spin, then relaxed each glass's atoms at 0 K. Springs hindered gas molecules from forming while it was hot, and O from bonding to C or H. The density is an input. So fast a quench leaves far more dangling bonds than a real film has, and the composition may really crystallise or unmix.", "cell": "Number 2 of 6. One cell's values scatter about the glass's.", "atoms_in_the_cell": {"C": 61, "H": 22, "O": 6, "Si": 28}, "structure": {"method": "A learned potential's quench, last relaxed in r²SCAN+rVV10 by our DFT code.", "cubic_cell_side_angstrom": 10.417, "positions_angstrom": {"C": [[7.89, 0.24, 1.23], [6.3, 6.76, 4.69], [5.11, 5.84, 4.04], [2.14, 3.22, 2.45], [0.42, 0.98, 0.05], [2.01, 9.66, 7.2], [5.21, 10.06, 2.88], [9.46, 6.0, 8.63], [2.21, 8.74, 8.24], [3.05, 2.51, 8.96], [1.57, 7.66, 5.82], [3.04, 8.15, 10.4], [7.67, 6.19, 2.3], [3.67, 0.43, 0.54], [8.51, 0.71, 7.38], [8.38, 6.57, 1.1], [1.47, 7.42, 1.59], [3.49, 1.34, 3.22], [5.27, 3.31, 3.92], [10.09, 0.47, 9.32], [10.26, 6.47, 9.8], [6.89, 0.43, 0.35], [1.84, 7.47, 0.24], [1.51, 7.49, 8.22], [2.22, 0.66, 7.51], [8.62, 0.76, 3.88], [4.56, 2.98, 5.19], [1.55, 3.89, 1.19], [5.36, 8.42, 0.39], [5.05, 6.9, 2.92], [2.53, 7.63, 2.65], [4.05, 2.73, 10.12], [3.33, 0.04, 9.57], [5.86, 2.15, 3.23], [1.69, 9.06, 5.95], [3.32, 1.88, 0.78], [9.81, 6.45, 0.8], [0.12, 7.24, 1.82], [9.6, 1.26, 8.28], [0.76, 3.66, 7.71], [7.61, 7.38, 0.29], [4.93, 1.0, 3.44], [3.03, 2.22, 2.19], [0.25, 1.17, 5.59], [6.44, 7.67, 0.95], [9.95, 1.0, 3.07], [3.73, 5.76, 4.84], [6.01, 7.81, 3.58], [0.36, 10.04, 3.16], [2.79, 0.78, 4.24], [1.22, 6.89, 6.99], [3.84, 7.06, 2.02], [2.96, 9.13, 9.35], [6.41, 6.99, 2.2], [1.05, 7.08, 9.55], [2.95, 1.03, 8.64], [1.65, 3.54, 3.85], [5.62, 4.54, 3.47], [4.08, 7.89, 0.79], [9.3, 7.46, 4.61], [6.24, 9.27, 3.7]], "H": [[8.59, 5.44, 8.95], [2.69, 8.7, 2.86], [6.05, 2.34, 2.16], [5.09, 6.05, 9.83], [9.64, 8.35, 7.36], [3.91, 6.17, 5.84], [4.27, 9.51, 3.0], [1.11, 9.99, 2.36], [9.03, 6.91, 8.18], [4.14, 3.79, 10.4], [3.04, 10.24, 1.2], [5.09, 3.41, 6.04], [0.97, 0.16, 0.51], [7.01, 0.98, 9.84], [8.1, 10.21, 7.84], [4.31, 9.04, 5.3], [3.62, 6.03, 1.7], [7.9, 7.81, 9.75], [2.21, 4.67, 0.77], [9.81, 9.83, 9.36], [5.44, 8.52, 9.72], [5.04, 2.34, 9.93]], "O": [[8.38, 3.54, 7.78], [6.05, 4.71, 7.92], [7.08, 3.35, 9.99], [6.12, 2.16, 7.69], [5.42, 7.13, 7.56], [3.46, 5.2, 8.17]], "Si": [[7.86, 9.8, 2.91], [7.26, 4.26, 2.54], [2.62, 3.85, 7.66], [7.54, 2.28, 4.21], [9.1, 0.18, 5.65], [5.69, 9.72, 5.56], [9.71, 8.41, 3.11], [10.28, 4.63, 1.61], [0.03, 5.34, 7.06], [4.25, 1.11, 5.28], [6.99, 1.37, 6.49], [0.15, 2.43, 4.26], [0.79, 1.81, 7.13], [1.7, 2.42, 10.38], [8.83, 8.34, 6.1], [6.45, 7.7, 6.37], [4.96, 5.8, 8.4], [6.88, 3.42, 8.39], [9.26, 4.43, 5.18], [9.67, 3.15, 8.77], [5.34, 10.19, 1.03], [2.99, 3.99, 5.21], [9.39, 1.36, 1.3], [1.32, 10.37, 4.7], [8.08, 6.2, 4.23], [2.16, 6.72, 4.3], [0.56, 5.12, 3.82], [8.44, 3.39, 0.64]]}}, "density": {"method": "It's an input.", "g_per_cm3": 2.41}, "pressure": {"method": "The static pressure at that density, in r²SCAN+rVV10 by our DFT code.", "known_error": "It was within 1.5 GPa of VASP's in 19 films. It depends on the quench, and isn't a prediction of a deposited film's stress.", "gpa": 3.6}, "thermal_conductivity": {"method": "Calculated by the harmonic theory of Allen and Feldman, in r²SCAN+rVV10 without spin, by our plane-wave PAW DFT code. That relaxed the cell's atoms again at its volume, to 0.003 eV/Å, and found its force constants by perturbation theory, at 500 eV and the k-point (¼, ¼, ¼). They were interpolated to 4×4×4 wavevectors. The long-ranged forces of the Born charges are left out in this cell, where the filled and empty levels at that k-point, which may be a defect's, lie within 0.5 eV, and the levels there are smeared by 0.05 eV. A mode's diffusivity sums its couplings to the others by the heat flux, and we gave that sum's delta function a Gaussian's standard deviation of 2 meV, which is four spacings of the lower half of the modes. The modes have Bose–Einstein statistics, and the structure is frozen at every temperature. Anharmonicity, the long free paths of sound waves, any electrons' heat and a film's interfaces are left out.", "known_error": "It failed its check, and can read far too low. For 17 films of silicon nitride, silicon and carbon at room temperature, it gave a median 0.7 of the measured value, and 0.4 to 1.0 for eight in ten. It told them apart no better than one constant does. Hydrogenated silicon came out at a third of the measured value, and a bulk diamond-like carbon at under a tenth. Three carbon films read 0.8 to 1.5 at room temperature, and 0.4 to 0.9 at 100 K.", "cautions": ["Some of these results are doubtful; see the notes after them."], "at_300_k_w_per_m_k": 0.886, "along_x_y_and_z_at_300_k_w_per_m_k": [0.941, 0.891, 0.826], "by_temperature_w_per_m_k": {"100 K": 0.371, "150 K": 0.566, "200 K": 0.708, "250 K": 0.811, "300 K": 0.886, "400 K": 0.985, "500 K": 1.04, "600 K": 1.08}, "notes_on_the_results": {"cautions": ["In this cell, halving or doubling the Gaussian changes the value at 100 K by 13%."]}}, "run_times": ["r²SCAN+rVV10 relaxation, perturbation theory and Allen–Feldman sums in our DFT code (117 atoms): 467 s on 16 vCPUs (AMD EPYC)."]}